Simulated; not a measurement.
{"formula": "BaAu5In", "space_group": "R-3m", "property": "plasma frequency and Fermi velocity", "method": {"name": "r²SCAN", "program": "The DFT code and BoltzTraP2 26.3.1", "known_error": "In our tests on 28 metals, its plasma frequencies missed the measured ones by 13% in the median and were mostly too high, most of all in the magnets Fe and FeSn, at 1.7 and 2.6 times the measured."}, "notes": ["BoltzTraP2 interpolated the bands from 4336 irreducible k-points. The sums over the Fermi surface are at 300 K, without spin–orbit coupling. The plasma frequency is Drude's, unscreened. All electrons are taken to have one mean free path λ, which isn't calculated. Correlations that make electrons heavier are left out."], "structure": {"cell": {"a": 5.657, "c": 33.327}, "sites": [["Ba", "3a", 0, 0, 0], ["Ba", "3b", 0, 0, 0.5], ["Au", "6c", 0, 0, 0.166], ["Au", "6c", 0, 0, 0.3124], ["Au", "18h", 0.1666, 0.8334, 0.7604], ["In", "6c", 0, 0, 0.393]], "relaxed_in": "r²SCAN", "starting_structure": "a calculated one, made by putting other elements into a structure from the Materials Project or the Crystallography Open Database and relaxing it with the learned potential PET-OMat"}, "values": {"plasma_frequency_eV": 2.29, "rms_fermi_velocity_1e5_m_per_s": 3.87, "resistivity_times_mean_free_path_1e-16_ohm_m2": 41.3, "lowest_plasma_frequency_eV": 2.11, "highest_plasma_frequency_eV": 2.6, "resistivity_times_mean_free_path_along_best_axis_1e-16_ohm_m2": 34.8, "resistivity_times_mean_free_path_along_worst_axis_1e-16_ohm_m2": 45.6}, "ground_state": {"method": "r²SCAN", "program": "dft", "energy_above_hull_meV_per_atom": 9, "magnetic_order": "none"}, "notes_on_the_results": {"notes": ["The plasma frequency is 2.11 eV in the ab plane and 2.60 along c, with a root mean square of 2.29. On their own k-mesh, these sums have 0.29 states per eV and atom at the Fermi level.", "The resistivity times λ is 45.6 × 10⁻¹⁶ Ω m² in the ab plane and 34.8 along c, with a harmonic mean of 41.3."]}, "run_times": {"this_property": ["r²SCAN single point with band energies, 16 runs (14 atoms, 196 k-points): from 13 s (bands at 35 k-points) to 65 s (bands at 756 k-points) on 16 vCPUs (AMD EPYC), summing to 13 min.", "BoltzTraP2, band interpolation and Boltzmann transport, 5 runs (14 atoms, 6 bands): from 3 s (35 irreducible k-points) to 13 s (1,513 irreducible k-points) on 4 vCPUs (Intel Xeon), summing to 29 s.", "BoltzTraP2, band interpolation and Boltzmann transport (14 atoms, 6 bands, 4,336 irreducible k-points): 78 s on 32 vCPUs (AMD EPYC).", "Together these used 4.1 vCPU-hours."]}}